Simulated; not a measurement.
{"formula": "Ti2Zn3", "space_group": "P4/m", "property": "magnetic moments under pressure", "method": {"name": "r²SCAN, from cells of slightly less and more volume with the shape and atoms relaxed, at 0 K", "program": "dft", "known_error": "In our tests of r²SCAN on three strongly magnetic metals, the net moment's fall with pressure was within 12% of the measured one in two of them, but three times too small in YFe₂, and in 29 crystals whose d ln m/d ln V was 1 or more, another meta-GGA found no magnetic order in half, and typically differed by a factor of two in the rest."}, "notes": ["The remaining notes are on the crystal's structure and ground state.", "r²SCAN can give a metal moments that are too large, or that the real one lacks, and can choose the wrong order."], "caution": "The crystal's structure or ground state is in some doubt; see the notes after the results.", "structure": {"cell": {"a": 6.232, "c": 3.896}, "sites": [["Ti", "4j", 0.2044, 0.3921, 0], ["Zn", "1a", 0, 0, 0], ["Zn", "1d", 0.5, 0.5, 0.5], ["Zn", "4k", 0.0948, 0.6999, 0.5]], "relaxed_in": "r²SCAN", "starting_structure": "a calculated one, made by putting other elements into a structure from the Materials Project or the Crystallography Open Database and relaxing it with the learned potential PET-OMat"}, "values": {"log_moment_slope_with_log_volume": 1.48, "hydrostatic_bulk_modulus_GPa": 109}, "ground_state": {"method": "r²SCAN", "program": "dft", "energy_above_hull_meV_per_atom": 66, "magnetic_order": "antiferromagnetic"}, "notes_on_the_results": {"notes": ["With 2% less and more volume (steps of 0.02 in ln V), and the shape and atoms relaxed, in the same magnetic order, the pressure changes by +2.28 and −2.08 GPa, which is a bulk modulus of 109 GPa. Each 1% of volume changes a by 0.32% and c by 0.37%.", "The integral of the spin density's size, which is 0.42 μB per atom, changes by −2.87% when squeezed and by +3.04% when stretched, so d ln m/d ln V is 1.48.", "The remaining notes are on the crystal's structure and ground state.", "Another structure of this formula, one from Alexandria in space group I4/mmm, lies 33 meV per atom below the crystal."]}, "run_times": {"this_property": ["r²SCAN relaxation in a fixed cell, 5 runs (20 atoms, 288 k-points, spin-polarised): from 36 s to 77 s (both of those: 3 steps) on 16 vCPUs (Intel Xeon), summing to 4.1 min."]}}